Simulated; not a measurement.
{"formula": "Ba2LaSbO6", "space_group": "Fm-3m", "property": "dielectric response", "method": {"name": "r²SCAN perturbation theory, at 0 K", "program": "dft", "known_error": "In our tests against measurements, in r²SCAN, electronic permittivities of main-group and closed-shell compounds were typically 4% too high (65 crystals)."}, "notes": ["The indices and the reflectance, at normal incidence, hold well below the gap and above the vibrations, and the polarisability is by Clausius and Mossotti's relation.", "Tensors have x along a and y in the plane of a and b, and a Born tensor is that of the atom at its site's listed position, with a row for each direction of the field.", "The listed frequencies are harmonic, at Γ and transverse, with each degenerate set given once, and a negative one is imaginary. Stability away from Γ wasn't calculated.", "The values leave out spin–orbit coupling.", "The remaining notes are on the crystal's structure and ground state.", "The gap in r²SCAN is typically 20 to 30% too narrow, by our tests."], "caution": "Some of these results are doubtful; see the notes after them.", "values": {"static_permittivity": null, "electronic_permittivity": 4.0, "ionic_permittivity": null, "refractive_index": 2.0, "principal_refractive_indices": [1.999, 1.999, 1.999], "birefringence": 0.0, "reflectance_below_the_gap": 0.111, "electronic_polarisability_Å3_per_formula_unit": 19.4, "static_permittivity_tensor": null, "electronic_permittivity_tensor": [[4.0, 0, 0], [0, 4.0, 0], [0, 0, 4.0]], "born_charges_e": [{"site": "Ba", "mean": 2.71}, {"site": "La", "mean": 4.36}, {"site": "Sb", "mean": 5.04}, {"site": "O", "mean": -2.47, "tensor": [[-3.53, 0, 0], [0, -1.94, 0], [0, 0, -1.94]]}], "infrared_active_frequencies_cm-1": [74, 184, 320, 605], "permittivity_that_each_adds": null, "other_optical_frequencies_cm-1": [-110, 78, 205, 355, 557, 750], "highest_polar_longitudinal_frequency_cm-1": 706}, "structure": {"cell": {"a": 8.667}, "sites": [["Ba", "8c", 0.25, 0.25, 0.25], ["La", "4a", 0, 0, 0], ["Sb", "4b", 0.5, 0.5, 0.5], ["O", "24e", 0.2705, 0, 0]], "relaxed_in": "r²SCAN", "starting_structure": "a calculated one from the Open Quantum Materials Database"}, "ground_state": {"method": "r²SCAN", "program": "dft", "energy_above_hull_meV_per_atom": 9, "magnetic_order": "none"}, "notes_on_the_results": {"notes": ["The static permittivity is too unsure to count as a result. A vibration at Γ is imaginary, at 110i cm⁻¹, so in r²SCAN the crystal would distort, unless zero-point motion or heat holds it. The ions' response holds only at a minimum. Moving the atoms along the vibration at 110i cm⁻¹ would lower the space group to I4/m, R-3 or C2/m, or further, depending on how its components are combined. As calculated, the static permittivity would be 36.9.", "The lowest optical vibration's kinetic energy is 100% O, and the highest one's 100% O.", "The structure's symmetry forbids piezoelectricity.", "The remaining notes are on the crystal's structure and ground state.", "The crystal lies 9 meV per atom above another structure of this formula, one from the Materials Project in space group R-3."]}, "run_times": {"this_property": ["r²SCAN DFPT Γ-point phonons, permittivity and Born charges with their ground state (10 atoms, 4×4×4 k-mesh, further k-points of its own for the field's response): 44 s on 4 vCPUs (Intel Xeon)."]}}